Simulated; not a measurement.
{"formula": "Ni6Cu5Ge", "space_group": "Immm", "property": "orbital make-up of the electronic states", "method": {"name": "r²SCAN, with Löwdin's projections of the states", "program": "our DFT code", "known_error": "In our tests on 61 crystals, our DFT code and VASP agreed within 0.05 eV on a centre and 1 point on a share nine times in ten, but another choice of orbitals often changes a share by 10 to 60% of itself, and typically moves a centre by 0.1 eV, or by 0.3 for an early metal's d and 0.7 for a metal's p."}, "notes": ["Our DFT code projects the states on free atoms' orbitals, made orthogonal by Löwdin's method, and our own script averages over energy, so counts and shares are approximate.", "A shell's centre is the mean energy of the middle 80% of its filled states, over all its element's atoms, and its marks are the means around their 10% and 90% points. Its count includes its share of the bonds, so a formally empty shell has one too.", "Energies are from the Fermi level, and states are counted down to −12 eV, or −17 for Ge 4s and Ge 4p. A shell may have gaps between its marks, so its centre is a mean and needn't be a level. Weight in a distant band can pull a mark far out, and the centre too.", "Densities of states are of both spins, and are converged to about 5%, except beside narrow peaks and in dips. Those at the Fermi level are averaged over about 0.1 eV, so beside a steep edge they take in its tail.", "The rest of the states lies in shells that aren't named, such as most elements' outer s, or in no orbital, as between the atoms. Most metals' empty p shells aren't projected on, so their neighbours' counts and shares take in part of that weight."], "structure": {"cell": {"a": 3.674, "b": 6.599, "c": 10.924}, "sites": [["Ni", "4g", 0, 0.2623, 0], ["Ni", "8l", 0, 0.2438, 0.3348], ["Cu", "2b", 0, 0.5, 0.5], ["Cu", "4i", 0, 0, 0.1618], ["Cu", "4j", 0.5, 0, 0.3228], ["Ge", "2c", 0.5, 0.5, 0]], "relaxed_in": "r²SCAN", "starting_structure": "a calculated one from the Alexandria database"}, "values": {"filled_shells": {"Ni 3d": {"electrons_per_atom": 8.9, "centre_eV": -1.57, "lower_mark_eV": -3.8, "upper_mark_eV": -0.4}, "Cu 3d": {"electrons_per_atom": 9.7, "centre_eV": -2.88, "lower_mark_eV": -4.3, "upper_mark_eV": -1.1}, "Ge 4s": {"electrons_per_atom": 1.5, "centre_eV": -9.85, "lower_mark_eV": -11.5, "upper_mark_eV": -3.7}, "Ge 4p": {"electrons_per_atom": 3.2, "centre_eV": -4.82, "lower_mark_eV": -7.2, "upper_mark_eV": -1.8}}, "states_at_the_fermi_level_per_eV_per_atom": 0.57, "mean_states_per_eV_per_atom_in_ranges_from_the_fermi_level": {"−1.5 to 0 eV": 2.11, "−0.3 to 0 eV": 0.94, "0 to 0.3 eV": 0.44, "0 to 1.5 eV": 0.36}, "shares_at_the_fermi_level_percent": {"Ni 3d": 69, "Cu 3d": 13, "Ge 4p": 3, "Ge 4s": 1, "the rest": 14}, "states_at_the_fermi_level_per_eV_per_atom_of_its_element": {"Ni 3d": 0.79, "Cu 3d": 0.17, "Ge 4s": 0.067, "Ge 4p": 0.22}}, "ground_state": {"method": "r²SCAN", "program": "our DFT code", "energy_above_hull_meV_per_atom": 55, "magnetic_order": "none"}, "notes_on_the_results": {"notes": ["Within 1.5 eV of the Fermi level the density of states, per eV and atom and averaged over about 0.1 eV, is highest (2.78) at −0.65 eV. Within 1.5 eV of the Fermi level it is lowest (0.29) at +0.55 eV."]}, "run_times": {"this_property": ["Our DFT code, r²SCAN single point with density of states (12 atoms, 10×10×10 k-mesh, 19×19×19 k-mesh for the density of states): 1.7 min on 16 vCPUs (AMD EPYC)."]}}